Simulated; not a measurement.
{"formula": "Sc3CoAl3Ge2", "space_group": "P-62m", "property": "orbital make-up of the electronic states", "method": {"name": "r²SCAN, with Löwdin's projections of the states", "program": "our DFT code", "known_error": "In our tests on 61 crystals, our DFT code and VASP agreed within 0.05 eV on a centre and 1 point on a share nine times in ten, but another choice of orbitals often changes a share by 10 to 60% of itself, and typically moves a centre by 0.1 eV, or by 0.3 for an early metal's d and 0.7 for a metal's p."}, "notes": ["Our DFT code projects the states on free atoms' orbitals, made orthogonal by Löwdin's method, and our own script averages over energy, so counts and shares are approximate.", "A shell's centre is the mean energy of the middle 80% of its filled states, over all its element's atoms, and its marks are the means around their 10% and 90% points. Its count includes its share of the bonds, so a formally empty shell has one too.", "Energies are from the Fermi level, and states are counted down to −12 eV, or −17 for Sc 3d, Al 3p, Ge 4s and Ge 4p. A shell may have gaps between its marks, so its centre is a mean and needn't be a level. Weight in a distant band can pull a mark far out, and the centre too.", "Densities of states are of both spins, and are converged to about 5%, except beside narrow peaks and in dips. Those at the Fermi level are averaged over about 0.1 eV, so beside a steep edge they take in its tail.", "The rest of the states lies in shells that aren't named, such as most elements' outer s, or in no orbital, as between the atoms. Most metals' empty p shells aren't projected on, so their neighbours' counts and shares take in part of that weight.", "The d shell of Sc is wide enough to take in part of the neighbours' states, so its weight in the filled states and at the Fermi level can be too high."], "values": {"filled_shells": {"Sc 3d": {"electrons_per_atom": 1.9, "centre_eV": -2.33, "lower_mark_eV": -6.2, "upper_mark_eV": -0.5}, "Co 3d": {"electrons_per_atom": 8.0, "centre_eV": -1.91, "lower_mark_eV": -3.0, "upper_mark_eV": -1.2}, "Al 3p": {"electrons_per_atom": 2.3, "centre_eV": -3.87, "lower_mark_eV": -8.9, "upper_mark_eV": -1.2}, "Ge 4s": {"electrons_per_atom": 1.3, "centre_eV": -9.45, "lower_mark_eV": -10.9, "upper_mark_eV": -4.7}, "Ge 4p": {"electrons_per_atom": 3.2, "centre_eV": -3.37, "lower_mark_eV": -6.2, "upper_mark_eV": -1.4}}, "states_at_the_fermi_level_per_eV_per_atom": 0.29, "mean_states_per_eV_per_atom_in_ranges_from_the_fermi_level": {"−1.5 to 0 eV": 0.42, "−0.3 to 0 eV": 0.25, "0 to 0.3 eV": 0.4, "0 to 1.5 eV": 0.58}, "shares_at_the_fermi_level_percent": {"Sc 3d": 54, "Co 3d": 18, "Al 3p": 15, "Ge 4p": 5, "Ge 4s": 1, "the rest": 7}, "states_at_the_fermi_level_per_eV_per_atom_of_its_element": {"Sc 3d": 0.48, "Co 3d": 0.48, "Al 3p": 0.13, "Ge 4s": 0.009, "Ge 4p": 0.067}}, "structure": {"cell": {"a": 6.627, "c": 3.97}, "sites": [["Sc", "3f", 0.4016, 0, 0], ["Co", "1a", 0, 0, 0], ["Al", "3g", 0.7681, 0, 0.5], ["Ge", "2d", "1/3", "2/3", 0.5]], "relaxed_in": "r²SCAN", "starting_structure": "a calculated one from the Open Quantum Materials Database"}, "ground_state": {"method": "r²SCAN", "program": "our DFT code", "energy_above_hull_meV_per_atom": 0, "magnetic_order": "none"}, "notes_on_the_results": {"notes": ["Within 1.5 eV of the Fermi level the density of states, per eV and atom and averaged over about 0.1 eV, is highest (0.95) at −1.30 eV. Within 1.5 eV of the Fermi level it is lowest (0.15) at −0.60 eV."]}, "run_times": {"this_property": ["Our DFT code, r²SCAN single point with density of states (9 atoms, 324 k-points, 2,448-point k-mesh for the density of states): 18 s on 16 vCPUs (AMD EPYC)."]}}